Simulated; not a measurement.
{"formula": "Sc6RuAs2", "space_group": "P-62m", "property": "Bader charges", "method": {"name": "r²SCAN, with Bader's analysis of the density", "program": "our DFT code", "known_error": "In our tests on over 100 crystals, our DFT code's and VASP's mean charges of an element differed by 0.01 e in the median, and by about 0.3 e at most, in perchlorates, where our DFT code's match a calculation with all the electrons."}, "notes": ["Sites are numbered by element in the order of the structure's list, and are given only where an element's atoms differ by 0.05 e or more.", "A Bader charge is not an oxidation state: in a salt it's usually smaller, and in an alloy it also counts how the atoms share the space.", "Our own script averages the atoms' charges, and gives any maximum of the density on a bond between two like atoms of a non-metal or metalloid to those atoms.", "Electrons between the atoms, as in an electride, count as an atom's unless the density has a maximum there."], "caution": "The crystal's structure or ground state is in some doubt; see the notes after the results.", "values": {"mean_charges_e": {"Sc": 1.34, "Ru": -3.69, "As": -2.17}, "charges_of_unlike_sites_e": {"Sc1": 1.37, "Sc2": 1.3}, "mean_basin_volumes_Å3": {"Sc": 13.1, "Ru": 38.4, "As": 32.2}}, "structure": {"cell": {"a": 7.337, "c": 3.889}, "sites": [["Sc", "3f", 0.406, 0, 0], ["Sc", "3g", 0.7546, 0, 0.5], ["Ru", "1a", 0, 0, 0], ["As", "2d", "1/3", "2/3", 0.5]], "relaxed_in": "r²SCAN", "starting_structure": "a calculated one from the Open Quantum Materials Database"}, "ground_state": {"method": "r²SCAN", "program": "our DFT code", "energy_above_hull_meV_per_atom": 18, "magnetic_order": "ferromagnetic", "kind_of_order_is_decided_in_this_method": false}, "notes_on_the_results": {"notes": ["The remaining notes are on the crystal's structure and ground state.", "The magnetic order is undecided, since the lowest states are too close to rank with confidence. DFT often gives a metal weak moments that the real one lacks, so this one's may not be real.", "In its magnetic order, a distortion shifts atoms by up to 0.08 Å, which is averaged out in the structure that is given."]}, "run_times": {"this_property": ["Our DFT code, r²SCAN single point with Bader charges (9 atoms, 624 k-points, spin-polarised): 67 s on 16 vCPUs (AMD EPYC)."]}}